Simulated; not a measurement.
{"material": "amorphous SiO₂/largely crystalline HfO₂ with an oxide layer of 75% Li and 25% Pb", "family": "dipole layers between amorphous silica and largely crystalline hafnia", "design": {"dopant": "Li", "codopant": "Pb", "share": 25}, "added_cations_1e14_per_cm2": {"Li": 5.44, "Pb": 1.81}, "method": "Learned potentials made this structure. NEP89 quenched the two films, and PET-MAD relaxed them, and then, with every mass set to 25 u, melted the middle of the stack at 5000 K, held it at 3200 K for 4.5 ps, cooled it to 1400 K in 9 ps and then to 100 K, and relaxed it. r²SCAN at 500 eV (PAW, Γ point, dipole correction) then relaxed it for up to 12 steps, towards 0.12 eV/Å. Atoms tagged 0 stayed where the potentials put them, and those tagged 2 moved as one body. The undoped stacks' and crystalline oxides' values were calculated beforehand in the DFT code, with the same PAW files. A threshold shift is the vacuum step of a blank, which is the same stack with a layer of HfO₂, less this stack's.", "check_against_measurements": "This method missed its check: for six elements, differences between mean shifts were 0.32 V off, where 0.25 was allowed and predicting no change gives 0.44. That supports a large change's direction, and not its size. The other quantities are unchecked. No measured shift was compared for Li. No measured shift was compared for Pb.", "limits": "There is no silicon channel, gate metal or fixed charge, and the layer was put at the interface by hand. The potentials have no explicit long-range electrostatics. PET-MAD's energies favour large dipoles more than r²SCAN's do, so it probably exaggerates differences between layers. The slab's free faces can set its gap. The melt's height is fixed by an assumed volume for each oxide, which the added thickness mostly repeats.", "note": "This is one small glass. Its step scatters from glass to glass by 0.6 to 1.2 V, depending on the layer, so only the mean of many is a prediction. A state's shares are as the DFT code divides it among the atoms, and another division would give other shares.", "zero_of_the_shifts": "The blank only adds HfO₂ to HfO₂, which should shift nothing, yet its vacuum step lies 0.26 ± 0.05 V from that of the stack with no layer, for an unknown cause. So the zero of these shifts is unsure by about that much, and those from the blank were mostly more negative than the measured ones.", "threshold_shift_of_all_cells_V": {"mean": -0.996, "standard_error": 0.079, "cells": 126, "mean_from_the_stack_with_no_layer": -0.726}, "r2SCAN": {"vacuum_step_hafnia_less_silica_eV": 0.173, "slab_gap_eV": 3.858, "highest_filled_state_shares": {"O": 0.95, "Si": 0.0, "Hf": 0.05, "Li": 0.0, "Pb": 0.0}, "lowest_empty_state_shares": {"O": 0.49, "Si": 0.06, "Hf": 0.17, "Li": 0.02, "Pb": 0.27}, "threshold_shift_V": -2.002, "largest_force_left_eV_per_angstrom": 0.338, "dopants": {"Li": {"effective_coordination_number": 3.12, "oxygen_bond_angstrom": 1.943, "share_of_its_oxygens_on_Si": 0.32, "share_of_its_oxygens_on_Hf": 0.79}, "Pb": {"effective_coordination_number": 3.71, "oxygen_bond_angstrom": 2.355, "share_of_its_oxygens_on_Si": 0.75, "share_of_its_oxygens_on_Hf": 0.5}}, "Si_O_Si_bridges": 42, "oxygens_on_one_Si": 12, "O_O_bonds": 0}, "structure_from_the_learned_potentials": {"cell_angstrom": [10.5, 10.5, 28.0], "elements": "O O Si O O Si O O O O Si Si O Si O O Si Si Si O Si O O O Si Si O O O O Si Si O O O O Si O O O O O Si O Si Si O Si O O O O Si O O O O O O O O Si O Si Si Si O O Si O O O O O Hf O O O O O O Hf Hf Hf Hf O Hf Hf O O O O O O O Hf O Hf O O O O O O Hf O Hf Hf O O Hf O Hf O O O O O Hf Hf Hf O O Hf O O O Hf O O O Hf Hf O O Hf O O O O Hf Hf O O Li O Li Li Li O Pb Li O O Li O Pb", "tags": "1001110011011110011100101001010001101000000101000011000101100111111101012112212121111221111122222121122112221122212211111111222211122122121122221111111111111", "positions_angstrom": [[8.821, 3.057, 12.149], [4.109, 6.675, 7.452], [1.584, 4.051, 7.976], [0.185, 1.624, 13.435], [6.972, 4.945, 11.225], [1.861, 3.008, 10.6], [2.352, 7.379, 5.699], [8.678, 5.124, 7.592], [5.016, 0.53, 10.394], [8.688, 3.583, 9.659], [1.629, 8.667, 6.42], [7.805, 3.532, 10.988], [7.16, 7.45, 13.447], [1.667, 8.765, 9.63], [1.54, 8.509, 17.821], [1.655, 8.47, 8.046], [7.398, 9.168, 8.508], [3.333, 7.37, 11.76], [9.316, 9.6, 10.86], [4.597, 2.184, 12.539], [3.836, 0.393, 6.277], [2.869, 3.189, 7.508], [2.81, 6.503, 12.995], [0.127, 3.354, 7.811], [3.915, 3.67, 12.394], [7.943, 5.652, 6.228], [7.91, 9.407, 5.408], [0.184, 9.288, 10.076], [6.96, 10.434, 7.588], [2.203, 7.542, 10.562], [5.672, 6.67, 7.872], [6.789, 10.482, 5.968], [5.194, 10.15, 5.727], [2.957, 2.017, 9.97], [5.323, 9.528, 15.084], [5.534, 3.272, 6.634], [8.64, 8.121, 13.512], [0.074, 8.82, 5.932], [6.182, 8.06, 8.568], [6.534, 6.389, 6.541], [7.602, 4.289, 5.356], [2.514, 9.981, 6.025], [3.943, 3.288, 6.278], [2.696, 9.973, 9.856], [9.007, 8.393, 6.134], [0.679, 8.12, 16.533], [3.984, 0.674, 7.883], [2.973, 6.073, 6.446], [8.116, 2.613, 7.259], [3.692, 1.853, 5.523], [0.465, 2.247, 10.798], [1.724, 4.258, 9.59], [9.042, 3.619, 8.107], [3.614, 4.779, 5.624], [7.008, 1.477, 5.323], [4.748, 6.674, 10.992], [8.846, 6.849, 5.582], [4.518, 4.182, 10.963], [6.697, 2.37, 10.855], [8.65, 8.45, 7.733], [5.913, 5.393, 8.84], [3.668, 0.673, 9.468], [9.23, 0.532, 11.592], [9.986, 1.907, 12.041], [5.688, 1.385, 11.615], [5.534, 5.331, 10.467], [9.725, 7.074, 14.013], [6.268, 0.481, 12.827], [7.038, 2.917, 6.093], [7.978, 9.628, 9.918], [1.665, 5.462, 7.197], [3.882, 8.781, 12.279], [0.551, 5.955, 22.67], [8.506, 9.492, 14.389], [10.305, 4.117, 18.538], [8.191, 7.696, 20.662], [5.47, 0.7, 20.857], [7.287, 8.656, 16.741], [8.235, 2.444, 22.616], [4.254, 9.183, 18.902], [0.545, 2.455, 22.676], [5.357, 9.391, 17.167], [3.067, 7.508, 18.545], [10.103, 5.568, 15.245], [2.96, 4.264, 18.469], [0.544, 9.457, 22.677], [6.943, 4.195, 22.243], [8.499, 7.565, 18.437], [9.388, 4.342, 16.773], [6.558, 5.343, 15.542], [4.136, 4.405, 13.771], [4.286, 5.838, 19.017], [8.191, 4.193, 20.658], [8.235, 9.441, 22.622], [5.47, 4.2, 20.853], [1.693, 7.706, 22.248], [0.22, 0.703, 20.86], [7.696, 3.507, 15.819], [2.941, 7.712, 20.661], [9.436, 2.487, 19.062], [6.669, 0.455, 17.86], [8.191, 0.692, 20.664], [5.47, 7.704, 20.855], [4.18, 2.548, 18.929], [2.878, 5.63, 14.85], [0.218, 7.705, 20.861], [4.355, 2.451, 21.143], [6.941, 7.696, 22.246], [3.739, 4.747, 16.592], [1.276, 4.537, 14.772], [1.691, 0.705, 22.251], [8.24, 5.94, 22.617], [9.606, 2.45, 21.145], [4.276, 0.64, 16.69], [5.794, 2.449, 22.67], [2.986, 9.457, 22.621], [9.8, 7.22, 16.758], [9.137, 9.541, 18.425], [5.631, 5.645, 17.24], [8.716, 10.097, 16.418], [4.737, 0.849, 14.619], [8.687, 4.487, 14.364], [1.684, 5.767, 18.448], [5.512, 2.001, 17.542], [2.942, 4.203, 20.657], [2.992, 5.955, 22.612], [2.989, 2.458, 22.619], [9.608, 5.949, 21.144], [9.08, 8.483, 11.974], [0.196, 9.56, 15.899], [1.464, 3.021, 18.2], [9.604, 9.452, 21.148], [6.94, 0.695, 22.248], [1.535, 7.081, 15.578], [5.798, 5.949, 22.667], [4.358, 5.952, 21.139], [5.891, 2.317, 15.454], [0.22, 4.2, 20.859], [9.524, 5.961, 19.091], [6.805, 6.687, 18.358], [1.696, 4.203, 22.246], [4.354, 9.453, 21.146], [5.793, 9.448, 22.674], [2.941, 0.709, 20.664], [6.495, 8.076, 15.048], [2.326, 3.454, 12.096], [8.303, 0.93, 18.913], [1.595, 2.69, 14.098], [2.298, 1.308, 18.919], [6.568, 3.746, 17.586], [6.049, 8.729, 11.797], [7.202, 5.605, 13.796], [8.426, 1.487, 15.827], [4.437, 7.455, 16.888], [8.022, 0.715, 13.82], [2.817, 1.077, 14.332], [1.325, 10.101, 13.786]]}, "structure_after_r2SCAN": {"cell_angstrom": [10.5, 10.5, 28.0], "elements": "O O Si O O Si O O O O Si Si O Si O O Si Si Si O Si O O O Si Si O O O O Si Si O O O O Si O O O O O Si O Si Si O Si O O O O Si O O O O O O O O Si O Si Si Si O O Si O O O O O Hf O O O O O O Hf Hf Hf Hf O Hf Hf O O O O O O O Hf O Hf O O O O O O Hf O Hf Hf O O Hf O Hf O O O O O Hf Hf Hf O O Hf O O O Hf O O O Hf Hf O O Hf O O O O Hf Hf O O Li O Li Li Li O Pb Li O O Li O Pb", "tags": "1001110011011110011100101001010001101000000101000011000101100111111101012112212121111221111122222121122112221122212211111111222211122122121122221111111111111", "positions_angstrom": [[8.754, 2.823, 12.089], [4.109, 6.675, 7.452], [1.584, 4.051, 7.976], [0.312, 1.59, 13.398], [6.989, 4.83, 11.23], [1.898, 2.971, 10.6], [2.352, 7.379, 5.699], [8.678, 5.124, 7.592], [5.046, 0.405, 10.314], [8.765, 3.603, 9.665], [1.629, 8.667, 6.42], [7.81, 3.424, 10.925], [7.562, 6.983, 13.454], [1.683, 8.723, 9.632], [1.72, 8.197, 17.797], [1.655, 8.47, 8.046], [7.398, 9.168, 8.508], [3.398, 7.347, 11.732], [9.331, 9.47, 10.828], [4.689, 2.105, 12.386], [3.836, 0.393, 6.277], [2.869, 3.189, 7.508], [3.011, 6.43, 12.975], [0.127, 3.354, 7.811], [4.036, 3.614, 12.298], [7.943, 5.652, 6.228], [7.91, 9.407, 5.408], [0.191, 9.236, 10.017], [6.96, 10.434, 7.588], [2.243, 7.495, 10.542], [5.672, 6.67, 7.872], [6.789, 10.482, 5.968], [5.194, 10.15, 5.727], [2.986, 1.978, 9.957], [5.593, 9.169, 14.602], [5.534, 3.272, 6.634], [8.951, 7.791, 13.36], [0.074, 8.82, 5.932], [6.182, 8.06, 8.568], [6.534, 6.389, 6.541], [7.602, 4.289, 5.356], [2.514, 9.981, 6.025], [3.943, 3.288, 6.278], [2.673, 9.955, 9.854], [9.007, 8.393, 6.134], [0.915, 7.913, 16.436], [3.984, 0.674, 7.883], [2.973, 6.073, 6.446], [8.116, 2.613, 7.259], [3.692, 1.853, 5.523], [0.488, 2.216, 10.787], [1.735, 4.226, 9.593], [9.042, 3.619, 8.107], [3.614, 4.779, 5.624], [7.008, 1.477, 5.323], [4.83, 6.678, 10.982], [8.846, 6.849, 5.582], [4.531, 4.149, 10.835], [6.712, 2.29, 10.617], [8.65, 8.45, 7.733], [5.913, 5.393, 8.84], [3.675, 0.621, 9.464], [9.352, 0.348, 11.675], [10.043, 1.797, 12.032], [5.765, 1.3, 11.453], [5.57, 5.316, 10.461], [10.2, 6.878, 13.756], [6.431, 0.466, 12.668], [7.038, 2.917, 6.093], [7.964, 9.61, 9.935], [1.665, 5.462, 7.197], [3.843, 8.799, 12.248], [0.824, 5.502, 22.35], [8.81, 9.208, 14.18], [10.605, 3.672, 18.259], [8.465, 7.244, 20.341], [5.744, 0.248, 20.536], [7.54, 8.167, 16.407], [8.509, 1.992, 22.296], [4.591, 8.625, 18.45], [0.819, 2.002, 22.355], [5.624, 8.862, 16.702], [3.278, 7.052, 18.235], [10.472, 5.365, 15.046], [3.237, 3.772, 18.159], [0.817, 9.005, 22.356], [7.217, 3.743, 21.923], [8.705, 7.132, 18.175], [9.74, 3.974, 16.494], [6.864, 5.002, 15.344], [4.441, 4.387, 13.606], [4.534, 5.417, 18.708], [8.465, 3.741, 20.338], [8.509, 8.989, 22.302], [5.744, 3.748, 20.533], [1.967, 7.254, 21.927], [0.494, 0.25, 20.539], [8.124, 3.159, 15.548], [3.214, 7.259, 20.34], [9.712, 2.04, 18.73], [7.047, -0.04, 17.403], [8.464, 0.24, 20.343], [5.744, 7.251, 20.535], [4.522, 2.103, 18.598], [3.311, 5.603, 14.851], [0.492, 7.253, 20.54], [4.629, 1.999, 20.822], [7.215, 7.244, 21.926], [4.112, 4.219, 16.369], [1.692, 4.425, 14.769], [1.965, 0.253, 21.93], [8.514, 5.488, 22.296], [9.88, 1.998, 20.824], [4.594, 0.16, 16.404], [6.068, 1.996, 22.35], [3.26, 9.004, 22.3], [10.081, 6.915, 16.53], [9.328, 9.086, 18.19], [5.948, 5.033, 17.071], [8.862, 9.753, 16.19], [4.903, 0.581, 14.373], [9.054, 4.275, 14.148], [1.962, 5.305, 18.067], [5.872, 1.529, 17.226], [3.215, 3.751, 20.337], [3.265, 5.503, 22.291], [3.262, 2.006, 22.299], [9.882, 5.497, 20.824], [9.122, 8.22, 11.784], [0.407, 9.351, 15.837], [1.752, 2.531, 17.922], [9.878, 9.0, 20.828], [7.214, 0.243, 21.927], [1.876, 6.995, 15.49], [6.071, 5.497, 22.347], [4.632, 5.5, 20.818], [6.099, 1.973, 15.206], [0.494, 3.748, 20.539], [9.763, 5.52, 18.768], [6.96, 6.331, 18.068], [1.97, 3.751, 21.925], [4.628, 9.0, 20.826], [6.067, 8.996, 22.354], [3.215, 0.257, 20.344], [6.86, 6.888, 15.085], [2.426, 3.397, 12.084], [8.622, 0.479, 18.631], [1.817, 2.568, 14.073], [2.562, 0.821, 18.585], [6.983, 3.258, 17.335], [6.112, 8.601, 12.346], [7.51, 5.164, 13.512], [8.669, 1.164, 15.513], [4.589, 6.874, 16.33], [8.231, 0.425, 13.614], [2.98, 0.9, 14.22], [1.432, 9.982, 13.667]]}, "run_times": ["melt and quench of 2 cells with the learned potential PET-MAD, 64 runs (157 atoms): 3,296 to 5,521 s each on 4 vCPUs (AMD EPYC, Intel Xeon).", "r²SCAN relaxation, 126 runs (157 atoms): 100 to 691 s each on 16 vCPUs (AMD EPYC, Intel Xeon).", "HSE06 single point, 4 runs (157 atoms): 333 to 671 s each on 16 vCPUs (AMD EPYC, Intel Xeon)."]}